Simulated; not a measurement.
{"formula": "Sr4Mg3Ir2", "space_group": "C2/m", "property": "electric field gradients and quadrupole couplings", "method": {"name": "r²SCAN", "program": "dft", "known_error": "These runs use's own PAW data, which differ from the ground state's."}, "notes": ["The gradients are for atoms at rest. Vzz is the tensor's principal value of largest size. A coupling is the size of eQVzz/h, for the isotope's tabulated quadrupole moment Q (Stone, IAEA, INDC(NDS)-0833, 2021). A site's number counts its element's sites in the structure's order.", "Spin–orbit coupling is left out, which can move the gradients at and beside Ir. In our tests it moved some heavy elements' by next to nothing, and Bi's in Bi₂Se₃ by over half."], "caution": "Some of these results are doubtful; see the notes after them.", "values": {"sites": {"Sr1": {"Vzz_1e21_V_per_m2": -4.99, "asymmetry": 0.75, "isotope": "87Sr", "quadrupole_coupling_size_MHz": 36.8, "highest_NQR_line_MHz": 5.84}, "Sr2": {"Vzz_1e21_V_per_m2": -4.03, "asymmetry": 0.47, "isotope": "87Sr", "quadrupole_coupling_size_MHz": 29.7, "highest_NQR_line_MHz": 4.87}, "Mg1": {"Vzz_1e21_V_per_m2": 2.22, "asymmetry": 0.08, "isotope": "25Mg", "quadrupole_coupling_size_MHz": 10.7, "highest_NQR_line_MHz": 3.21}, "Mg2": {"Vzz_1e21_V_per_m2": 1.72, "asymmetry": 0.88, "isotope": "25Mg", "quadrupole_coupling_size_MHz": 8.29, "highest_NQR_line_MHz": 2.24}, "Ir": {"Vzz_1e21_V_per_m2": 12.2, "asymmetry": 0.92, "Vzz_axis": "at 70° to its shortest bond (to Mg)", "isotope": "191Ir", "quadrupole_coupling_size_MHz": 241, "highest_NQR_line_MHz": 136}}}, "structure": {"cell": {"a": 16.94, "b": 4.278, "c": 7.953, "beta": 109.77}, "sites": [["Sr", "4i", 0.2274, 0, 0.1717], ["Sr", "4i", 0.4241, 0, 0.6524], ["Mg", "2a", 0, 0, 0], ["Mg", "4i", 0.0944, 0, 0.7479], ["Ir", "4i", 0.4037, 0, 0.0512]], "relaxed_in": "r²SCAN", "starting_structure": "a calculated one from the Alexandria database"}, "ground_state": {"method": "r²SCAN", "program": "dft", "energy_above_hull_meV_per_atom": 58, "magnetic_order": "none"}, "notes_on_the_results": {"notes": ["By Löwdin's projections in the DFT code, Ir's d orbitals hold 8.55 electrons, and dxy + dx²−y² − (dxz + dyz)/2 − dz² is +0.02, with z along the axis of Vzz. These counts move charge from anions to cations, so they compare only between sites with like neighbours, and to about 0.03 electron. A positive imbalance makes Vzz more positive, but uneven p orbitals, which aren't counted, often outweigh it.", "The gradient at Ir is less sure than the known error says.", "At Sr1, Sr2, Mg1 and Mg2, a coarser mesh of k-points may change the gradient by up to a quarter, or by 0.04 × 10²¹ V/m² where it is small.", "Where the asymmetry is near 1, Vzz's sign and axis say little."]}, "run_times": {"this_property": ["r²SCAN single point with electric field gradients (9 atoms, 1,440 k-points): 57 s on 16 vCPUs (Intel Xeon).", "r²SCAN single point with electric field gradients on a coarser k-mesh as a check (9 atoms, 768 k-points): 3.0 min on 4 vCPUs (Intel Xeon).", "r²SCAN single point (9 atoms, 405 k-points): 13 s on 16 vCPUs (AMD EPYC).", "Together these used 31 vCPU-minutes."]}}